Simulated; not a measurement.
{"formula": "Ge0.625Fe0.375Se2", "space_group": "I-42d", "property": "random alloy", "of": {"alloy": "Ge1-xFexSe2", "x": 0.375}, "method": {"name": "r²SCAN+rVV10 on a special quasirandom cell of 48 atoms, at 0 K and without the entropy of mixing", "program": "The DFT code, and icet 4.0 for the arrangement", "known_error": "We have no test on such alloys, and in our tests on eight alloys of two metals, the mixing energy missed the measured or fitted one by 17 meV per atom on average, and by 48 in Cu–Au."}, "notes": ["In our tests on metals, r²SCAN made strong magnets' moments 14% too large on average, and gave moments to many that have no magnetic order, which can also shift a mixing energy.", "Without a U, r²SCAN's gap in a compound with moments on an open d shell can be several times too narrow, or missing.", "The distances are means over each shared site's 4 nearest atoms."], "structure": {"cell": {"a": 5.565, "c": 9.759}, "sites": [[{"Ge": 0.625, "Fe": 0.375}, "4a", 0, 0, 0], ["Se", "8d", 0.261, 0.25, 0.125]], "relaxed_in": "r²SCAN+rVV10", "starting_structure": "one between the relaxed GeSe2 and FeSe2, both begun in the structure of GeSe2, which is a calculated one from the Materials Project"}, "values": {"mixing_energy_meV_per_atom": 42.5, "interaction_parameter_eV_per_shared_site": 0.543, "formation_energy_eV_per_atom": -0.195, "net_spin_moment_μB_per_atom": null, "mean_sizes_of_spin_moments_in_atomic_spheres_μB": {"Fe": 3.13}, "density_g_per_cm3": 4.93, "volume_Å3_per_atom": 25.18, "volume_above_vegards_law_percent": 0.2, "mean_nearest_neighbour_distances_Å": {"Ge–Se": 2.37, "Fe–Se": 2.33}}, "ground_state": {"method": "r²SCAN+rVV10", "program": "dft", "energy_above_hull_meV_per_atom": 121}, "notes_on_the_results": {"notes": ["The cell has no gap in r²SCAN+rVV10, so HSE06 wasn't run.", "FeSe2 relaxes far from this structure, into space group C2, and the mixing energy and Vegard's law are taken from that form.", "By a learned potential, FeSe2 would distort in this structure and gain 70 meV per atom. Its energy and volume leave that out, while the alloy's cell was free to distort, so the mixing energy may be too low, and the departure from Vegard's law may be the distortion's.", "Among measured and predicted phases the hull is of GeSe2 (I-42d) and FeSe2 (Pnnm), and lies 79 meV per atom below those end members.", "The mixing energy takes the end members on the cell's own k-points, and would be 42.5 meV per atom with them on their usual meshes. In our tests on small cells of metals, the k-points left errors of up to 4 meV per atom in the mixing energy.", "The cell's spins were started in the antiferromagnetic order that was found for FeSe2. No other start was tried, so a lower state may exist, and a real alloy's spins may be disordered. The mixing energy is taken from each end member's own lowest state, which for GeSe2 has no moments.", "The structure is the supercell's average, in GeSe2's symmetry, and the atoms lie up to 0.24 Å from its sites. A learned potential took the relaxation's first steps, and DFT finished it.", "The formation energy is relative to diamond Ge, ferromagnetic bcc Fe and trigonal Se.", "The cell's net moment of 0.01 μB per atom doesn't count as a value, since it may depend on this one arrangement, and on how its spins were started."]}, "run_times": {"this_property": ["r²SCAN+rVV10 single point, 2 runs (6 atoms): 11 s (75 k-points, spin-polarised) and 11 s (245 k-points) on 4 vCPUs (Intel Xeon 6975P-C).", "r²SCAN+rVV10 relaxation (6 atoms, 75 k-points, 7 steps): 14 s on 4 vCPUs (Intel Xeon Platinum 8488C).", "r²SCAN+rVV10 single point with band energies, 3 runs (6 atoms, 75 k-points): from 5 s (bands at 6 k-points) to 13 s (bands at 29 k-points) on 4 vCPUs (Intel Xeon), summing to 28 s.", "The learned potential PET-OMat, first guess at the structure, which DFT may not use (6 atoms): 11 s on 4 vCPUs (AMD EPYC).", "r²SCAN+rVV10 single point, 18 runs (6 atoms): from 8 s (245 k-points, light settings) to 79 s (800 k-points) on 4 vCPUs (Intel Xeon), summing to 7.2 min.", "r²SCAN+rVV10 single point, 20 runs (spin-polarised): from 10 s (12 atoms, 128 k-points, light settings) to 9.6 min (48 atoms, 100 k-points) on 16 vCPUs, summing to 18 min.", "r²SCAN+rVV10 relaxation, 13 runs (spin-polarised): from 11 s (6 atoms, 245 k-points, 2 steps) to 7.5 min (48 atoms, 45 k-points, 7 steps) on 16 vCPUs, summing to 25 min.", "r²SCAN+rVV10 relaxation, 2 runs (6 atoms): 19 s (5×5×5 k-mesh, spin-polarised, 2 steps) and 36 s (288 k-points, 5 steps) on 4 vCPUs (Intel Xeon).", "r²SCAN+rVV10 single point with band energies, 3 runs (12 atoms, 384 k-points, spin-polarised): from 39 s (bands at 9 k-points) to 2.6 min (bands at 252 k-points) on 16 vCPUs (Intel Xeon), summing to 4.0 min.", "The learned potential PET-OMat, relaxations of the shaken end members, with the choice of their supercell (48 atoms): 37 s on 4 vCPUs (Intel Xeon).", "icet and the learned potential PET-OMat, search for a special quasirandom structure, and its relaxation to start DFT from (48 atoms): 34 s on 4 vCPUs (Intel Xeon).", "Together these used 13 vCPU-hours.", "Its runs, timed or not, include those on its pure end members."]}}